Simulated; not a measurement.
{"series": "surface segregation, as the cover changes (dopant: Bi; crystal: Si; face: (001)-2×1; strain: strained by +3.0% in its plane)", "what_changes": "the cover", "about": "These values are gathered from the members' own records, and the series may have further members that aren't given here. A pair of members is compared in the methods that have both. The methods disagree on it if two put it in opposite orders, each by more than any stated margin, and it's otherwise too close to tell if one is within that margin. Signs are counted likewise. A percentage is null where the mean size is within the margin. Agreement between methods doesn't show that they're right.", "quantities": [{"quantity": "the segregation energy from a deep layer to the lowest site in the outermost layer of the atoms that it replaces, with any cover left in place, in eV", "methods_and_checks": ["Plane-wave PAW DFT on slabs in the DFT code, with no zero-point terms. The structures were relaxed with r²SCAN+rVV10, and any other method is a single point on those. This sort of step missed our check against measurements. Against 6 measured segregation enthalpies on Si(001) and Ge(001), r²SCAN+rVV10 was off by 0.29 eV on average (53% of their mean size), and too low in 4. On the same structures the error was 0.30 eV (53%) in HSE06-D3(BJ), 0.26 eV (47%) in rev-vdW-DF2, 0.28 eV (51%) in RPBE. Of 9 differences over 0.3 eV between those cases, r²SCAN+rVV10 had the right sign in 8, and was off by 0.39 eV (72%) on average. The references are all one laboratory's, from growth that may not have reached equilibrium, and no compound was checked. RPBE has no dispersion term, so can put a state that dispersion binds, as it does a large adsorbed molecule, far too high. The methods' agreement is therefore also counted without it. "], "members": [{"member": "H", "note": "The program warned of one of its states in HSE06-D3(BJ).", "r²SCAN+rVV10": 0.3, "HSE06-D3(BJ)": 0.4, "rev-vdW-DF2": 0.23, "RPBE": 0.23}, {"member": "none", "note": "Its own record lists a doubt. In one of its states a bare dimer is flat, and the methods disagree on what that costs. Its deep reference's carrier is trapped far from the dopant, so the value depends on that depth. The program warned of one of its states in HSE06-D3(BJ).", "r²SCAN+rVV10": -2.01, "HSE06-D3(BJ)": -1.84, "rev-vdW-DF2": -1.88, "RPBE": -1.95}], "agreement": {"margin": 0.03, "all methods but RPBE": {"on_each_member's_sign": {"agree": 2, "disagree": 0}, "on_each_pair's_order": {"agree": 1, "disagree": 0}}, "all methods": {"on_each_member's_sign": {"agree": 2, "disagree": 0}, "on_each_pair's_order": {"agree": 1, "disagree": 0}}, "HSE06-D3(BJ) against r²SCAN+rVV10": {"on_each_member's_sign": {"agree": 2, "disagree": 0}, "on_each_pair's_order": {"agree": 1, "disagree": 0}, "mean_difference": 0.135, "mean_absolute_difference_as_percent_of_the_mean_size": 11.7, "mean_absolute_difference_in_changes_between_members_as_percent_of_their_mean_size": 3.0}, "rev-vdW-DF2 against r²SCAN+rVV10": {"on_each_member's_sign": {"agree": 2, "disagree": 0}, "on_each_pair's_order": {"agree": 1, "disagree": 0}, "mean_difference": 0.03, "mean_absolute_difference_as_percent_of_the_mean_size": 8.7, "mean_absolute_difference_in_changes_between_members_as_percent_of_their_mean_size": 8.7}, "RPBE against r²SCAN+rVV10": {"on_each_member's_sign": {"agree": 2, "disagree": 0}, "on_each_pair's_order": {"agree": 1, "disagree": 0}, "mean_difference": -0.005, "mean_absolute_difference_as_percent_of_the_mean_size": 5.6, "mean_absolute_difference_in_changes_between_members_as_percent_of_their_mean_size": 5.6}}}, {"quantity": "the segregation energy from a deep layer to the lowest site in the second outermost layer of the atoms that it replaces, with any cover left in place, in eV", "methods_and_checks": ["Plane-wave PAW DFT on slabs in the DFT code, with no zero-point terms. The structures were relaxed with r²SCAN+rVV10, and any other method is a single point on those. This sort of step missed our check against measurements. Against 6 measured segregation enthalpies on Si(001) and Ge(001), r²SCAN+rVV10 was off by 0.29 eV on average (53% of their mean size), and too low in 4. On the same structures the error was 0.30 eV (53%) in HSE06-D3(BJ), 0.26 eV (47%) in rev-vdW-DF2, 0.28 eV (51%) in RPBE. Of 9 differences over 0.3 eV between those cases, r²SCAN+rVV10 had the right sign in 8, and was off by 0.39 eV (72%) on average. The references are all one laboratory's, from growth that may not have reached equilibrium, and no compound was checked. RPBE has no dispersion term, so can put a state that dispersion binds, as it does a large adsorbed molecule, far too high. The methods' agreement is therefore also counted without it. "], "members": [{"member": "H", "note": "The program warned of one of its states in HSE06-D3(BJ).", "r²SCAN+rVV10": -0.24, "HSE06-D3(BJ)": -0.13, "rev-vdW-DF2": -0.28, "RPBE": -0.33}, {"member": "none", "note": "Its own record lists a doubt. In one of its states a bare dimer is flat, and the methods disagree on what that costs. Its deep reference's carrier is trapped far from the dopant, so the value depends on that depth. The program warned of one of its states in HSE06-D3(BJ).", "r²SCAN+rVV10": -0.61, "HSE06-D3(BJ)": -0.54, "rev-vdW-DF2": -0.65, "RPBE": -0.66}], "agreement": {"margin": 0.03, "all methods but RPBE": {"on_each_member's_sign": {"agree": 2, "disagree": 0}, "on_each_pair's_order": {"agree": 1, "disagree": 0}}, "all methods": {"on_each_member's_sign": {"agree": 2, "disagree": 0}, "on_each_pair's_order": {"agree": 1, "disagree": 0}}, "HSE06-D3(BJ) against r²SCAN+rVV10": {"on_each_member's_sign": {"agree": 2, "disagree": 0}, "on_each_pair's_order": {"agree": 1, "disagree": 0}, "mean_difference": 0.09, "mean_absolute_difference_as_percent_of_the_mean_size": 21.2, "mean_absolute_difference_in_changes_between_members_as_percent_of_their_mean_size": 10.8}, "rev-vdW-DF2 against r²SCAN+rVV10": {"on_each_member's_sign": {"agree": 2, "disagree": 0}, "on_each_pair's_order": {"agree": 1, "disagree": 0}, "mean_difference": -0.04, "mean_absolute_difference_as_percent_of_the_mean_size": 9.4, "mean_absolute_difference_in_changes_between_members_as_percent_of_their_mean_size": 0.0}, "RPBE against r²SCAN+rVV10": {"on_each_member's_sign": {"agree": 2, "disagree": 0}, "on_each_pair's_order": {"agree": 1, "disagree": 0}, "mean_difference": -0.07, "mean_absolute_difference_as_percent_of_the_mean_size": 16.5, "mean_absolute_difference_in_changes_between_members_as_percent_of_their_mean_size": 10.8}}}]}